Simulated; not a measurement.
{"formula": "Ca3Al2Ge3O12", "space_group": "Ia-3d", "property": "refractive index and optical absorption", "method": {"name": "r²SCAN by independent particles, moved to HSE06's gap, without excitons, local fields, phonons or spin–orbit coupling", "program": "dft", "known_error": "In our tests on 54 crystals with direct gaps over 1.2 eV, it missed the refractive index measured below the gap by 3% on average, while Abbe numbers were about a quarter too high, and absorption near the edge was often only half the measured."}, "notes": ["The remaining notes are on the crystal's structure and ground state.", "The gap in r²SCAN is typically 20 to 30% too narrow, by our tests."], "values": {"refractive_index_at_long_wavelengths": 1.77, "electronic_permittivity": 3.15, "refractive_index_at_589_nm": 1.79, "abbe_number": 58, "onset_of_direct_absorption_at_1_per_μm_eV": 5.76, "onset_above_band_gap_eV": 0.08, "onset_of_direct_absorption_at_10_per_μm_eV": 6.59, "direct_absorption_at_589_nm_per_μm": 0, "efficiency_of_an_ideal_solar_cell_0.5_μm_thick_by_direct_absorption_percent": 0.0}, "measured": ["Measured: refractive index 1.796 (at 589 nm).", "Measured: refractive index 1.787 (powder, at 589 nm, grain immersion in white light)."], "structure": {"cell": {"a": 12.116}, "sites": [["Ca", "24c", 0.125, 0, 0.25], ["Al", "16a", 0, 0, 0], ["Ge", "24d", 0.375, 0, 0.25], ["O", "96h", 0.0331, 0.0477, 0.6476]], "relaxed_in": "r²SCAN", "starting_structure": "a calculated one from the Materials Project"}, "ground_state": {"method": "r²SCAN", "program": "dft", "energy_above_hull_meV_per_atom": 0, "magnetic_order": "none"}, "notes_on_the_results": {"notes": ["Every transition is moved up by 1.17 eV, which makes the least direct gap 5.68 eV, as in HSE06. That is also its band gap.", "The transition across r²SCAN's least direct gap, at Γ, is forbidden or nearly so: its Kane energy 2|p|²/m is under 0.01 eV. The first transition at that point whose mean Kane energy is 1 eV or more lies 0.05 eV higher.", "Up to 13 eV, the mean ε₂, smoothed by 0.1 eV, has peaks of 4.5 at 11.2 eV and 4.6 at 11.8 eV.", "The onsets share the error of HSE06's gap. In our tests on crystals other than halides to which it gave 4 to 6 eV, HSE06 missed 14 measured band gaps by 0.4 eV on average, nearly always too narrow, and 28 edges of absorption by as much, either way."]}, "run_times": {"this_property": ["HSE06 single point with band energies (80 atoms, 2×2×2 k-mesh, bands at 1 k-point): 37 s on 32 vCPUs (AMD EPYC).", "r²SCAN single point with independent-particle optics (80 atoms, 3×3×3 k-mesh, 566 bands, k·p interpolation between the k-points): 66 s on 16 vCPUs (AMD EPYC).", "r²SCAN single point with independent-particle optics (80 atoms, 3×3×3 k-mesh, 1 k-point for the optics, 195 empty bands): 36 s on 16 vCPUs (AMD EPYC).", "Together these used 47 vCPU-minutes."]}}